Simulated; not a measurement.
{"material": "amorphous SiO₂/largely crystalline HfO₂ with an oxide layer of 50% Dy and 50% Gd", "family": "dipole layers between amorphous silica and largely crystalline hafnia", "design": {"dopant": "Dy", "codopant": "Gd", "share": 50}, "added_cations_1e14_per_cm2": {"Dy": 3.63, "Gd": 3.63}, "method": "Learned potentials made this structure. NEP89 quenched the two films, and PET-MAD relaxed them, and then, with every mass set to 25 u, melted the middle of the stack at 5000 K, held it at 3200 K for 4.5 ps, cooled it to 1400 K in 9 ps and then to 100 K, and relaxed it. r²SCAN in VASP at 420 eV (PAW, Γ point, dipole correction) then relaxed it for up to 12 steps, towards 0.12 eV/Å. Atoms tagged 0 stayed where the potentials put them, and those tagged 2 moved as one body. A threshold shift is the vacuum step of a blank, which is the same stack with a layer of HfO₂, less this stack's. The learned potential is poor for open 4f shells, so it melted Y in place of Dy, and only the DFT relaxation tells the two apart. There Dy is trivalent, with its 4f electrons held in the core, so their levels are left out of the gap. The learned potential is poor for open 4f shells, so it melted Y in place of Gd, and only the DFT relaxation tells the two apart. There Gd is trivalent, with its 4f electrons held in the core, so their levels are left out of the gap. Our DFT code has no PAW file of Eu, Gd or Yb with 4f in the core, so VASP calculated these cells. The undoped ones are our DFT code's.", "check_against_measurements": "This method missed its check: for six elements, differences between mean shifts were 0.32 V off, where 0.25 was allowed and predicting no change gives 0.44. That supports a large change's direction, and not its size. The other quantities are unchecked. Measured with Dy alone, in other stacks: about −0.25 V from a 1 nm cap, of which an unknown share reached the interface (Van Elshocht et al., Journal of Vacuum Science and Technology B 27, 209, 2009). Measured with Gd alone, in other stacks: about −0.35 V from a cap of unknown dose, though +0.11 V without the gate's silicon overlayer (Caraveo-Frescas et al., Applied Physics Letters, 2012).", "limits": "There is no silicon channel, gate metal or fixed charge, and the layer was put at the interface by hand. The potentials have no explicit long-range electrostatics. PET-MAD's energies favour large dipoles more than r²SCAN's do, so it probably exaggerates differences between layers. The slab's free faces can set its gap. The melt's height is fixed by an assumed volume for each oxide, which the added thickness mostly repeats.", "note": "This is one small glass. Its step scatters from glass to glass by 0.6 to 1.2 V, depending on the layer, so only the mean of many is a prediction. A state's shares are of its weight inside VASP's PAW spheres, and another division would give other shares.", "caution": "Some of these results are doubtful; see the notes after them.", "zero_of_the_shifts": "The blank only adds HfO₂ to HfO₂, which should shift nothing, yet its vacuum step lies 0.26 ± 0.05 V from that of the stack with no layer, for an unknown cause. So the zero of these shifts is unsure by about that much, and those from the blank were mostly more negative than the measured ones.", "threshold_shift_of_all_cells_V": {"mean": -0.397, "standard_error": 0.07, "cells": 128, "mean_from_the_stack_with_no_layer": -0.133}, "r2SCAN": {"vacuum_step_hafnia_less_silica_eV": -0.481, "slab_gap_eV": 4.409, "highest_filled_state_shares": {"O": 0.93, "Si": 0.0, "Hf": 0.05, "Gd": 0.02, "Dy": 0.01}, "lowest_empty_state_shares": {"O": 0.2, "Si": 0.03, "Hf": 0.49, "Gd": 0.19, "Dy": 0.08}, "threshold_shift_V": -1.104, "largest_force_left_eV_per_angstrom": 0.213, "dopants": {"Dy": {"effective_coordination_number": 5.47, "oxygen_bond_angstrom": 2.292, "share_of_its_oxygens_on_Si": 0.55, "share_of_its_oxygens_on_Hf": 0.4}, "Gd": {"effective_coordination_number": 5.62, "oxygen_bond_angstrom": 2.323, "share_of_its_oxygens_on_Si": 0.32, "share_of_its_oxygens_on_Hf": 0.58}}, "Si_O_Si_bridges": 43, "oxygens_on_one_Si": 10, "O_O_bonds": 0}, "structure_from_the_learned_potentials": {"cell_angstrom": [10.5, 10.5, 29.0], "elements": "O O Si O O O O Si O O O Si O O O Si O Si Si O O O O O O O Si O Si Si O O O Si O O Si O Si O Si O O O O Si O O Si O Si O O O O Si O O Si O O Si Si O O Si Si O Si Si O O O Hf O Hf O Hf Hf Hf Hf Hf O O O O O Hf O O O O O O O Hf O Hf O Hf O Hf O O Hf O Hf O Hf O O O Hf O O O O Hf O O O O O Hf O Hf Hf O O O Hf O Hf O O O O Hf O Hf O O O O O Gd O Dy Gd O Dy Gd O Dy O O O O Dy O O O O Gd", "tags": "01110110011110011111010011011001010100000110011000001100011110110000110111122212122222121112121122212221112212111122212212121121121111112222212111111111111111111111", "positions_angstrom": [[8.967, 6.445, 8.331], [8.086, 3.881, 12.778], [1.378, 3.197, 12.047], [4.888, 6.831, 9.852], [9.405, 0.626, 8.217], [0.926, 1.681, 12.307], [9.269, 5.011, 10.554], [9.169, 3.607, 6.462], [5.308, 5.463, 5.504], [3.909, 5.319, 11.789], [7.332, 9.06, 12.732], [6.639, 8.297, 11.477], [2.97, 7.734, 11.479], [7.286, 8.563, 8.095], [1.901, 3.538, 7.744], [0.036, 0.314, 12.252], [9.187, 6.276, 13.144], [2.054, 4.332, 9.138], [8.917, 0.023, 9.601], [2.738, 9.735, 9.921], [4.008, 9.13, 7.584], [3.644, 4.675, 9.238], [6.119, 5.39, 7.936], [0.86, 5.498, 9.005], [5.682, 9.49, 10.828], [7.804, 7.008, 15.782], [3.455, 10.267, 8.58], [1.323, 5.61, 15.554], [2.593, 9.322, 11.481], [6.698, 5.622, 6.384], [3.082, 10.198, 5.422], [9.533, 0.549, 10.988], [2.336, 0.606, 7.756], [7.004, 3.433, 13.938], [7.866, 4.524, 6.037], [9.789, 10.433, 13.641], [9.377, 0.523, 6.59], [7.292, 7.122, 6.029], [1.704, 3.716, 6.142], [3.676, 7.601, 5.288], [1.979, 0.696, 6.161], [1.046, 9.564, 11.948], [5.559, 7.313, 12.221], [3.804, 6.419, 7.468], [4.608, 0.813, 9.102], [3.988, 4.486, 13.145], [7.344, 0.421, 9.553], [8.884, 2.026, 6.138], [8.414, 7.812, 9.006], [9.402, 3.874, 8.047], [4.685, 5.792, 8.659], [0.396, 0.261, 6.013], [1.743, 3.472, 10.492], [2.717, 3.413, 13.072], [2.661, 4.949, 5.579], [9.754, 5.168, 8.952], [0.123, 4.007, 5.78], [0.229, 4.203, 12.578], [2.581, 6.578, 15.163], [3.655, 5.454, 14.41], [7.597, 7.528, 10.428], [7.172, 8.71, 6.461], [9.267, 4.929, 12.232], [5.74, 1.526, 11.38], [8.358, 9.813, 6.092], [4.127, 9.036, 5.967], [3.829, 6.07, 5.885], [2.122, 2.226, 5.585], [4.274, 6.825, 11.354], [5.844, 0.532, 10.148], [5.762, 9.239, 5.795], [9.439, 8.961, 9.461], [8.989, 1.772, 17.88], [7.474, 3.111, 18.559], [2.188, 2.019, 17.909], [3.961, 9.412, 22.177], [0.46, 5.531, 23.657], [2.208, 1.576, 23.28], [3.974, 8.26, 18.153], [7.457, 4.168, 22.187], [5.847, 5.912, 19.575], [2.21, 6.828, 23.285], [9.199, 5.578, 21.705], [7.461, 7.976, 23.712], [9.197, 0.328, 21.694], [0.459, 7.974, 23.707], [4.008, 9.599, 19.958], [0.459, 4.165, 22.182], [7.404, 9.735, 20.085], [2.395, 9.721, 17.892], [7.451, 1.731, 19.956], [5.712, 8.298, 21.896], [2.128, 4.436, 18.15], [2.208, 5.577, 21.701], [9.54, 6.99, 17.655], [0.525, 8.473, 18.136], [7.456, 2.723, 23.709], [7.458, 9.414, 22.177], [9.206, 3.052, 21.893], [9.265, 5.904, 19.588], [9.208, 8.298, 21.893], [0.458, 9.413, 22.178], [7.453, 0.281, 23.651], [0.401, 4.425, 20.033], [7.662, 8.144, 17.465], [0.419, 6.984, 19.83], [9.205, 1.577, 23.279], [5.707, 3.051, 21.895], [2.241, 0.517, 19.47], [5.71, 5.58, 21.703], [3.989, 1.624, 19.695], [5.456, 3.92, 13.487], [0.425, 3.153, 18.379], [5.855, 1.912, 17.956], [3.96, 0.278, 23.65], [2.21, 3.048, 21.89], [0.459, 2.721, 23.702], [9.116, 0.426, 19.588], [5.706, 0.328, 21.691], [3.959, 7.973, 23.707], [7.461, 4.48, 20.097], [2.209, 8.298, 21.893], [7.582, 7.021, 19.427], [5.71, 6.827, 23.29], [5.716, 9.662, 17.866], [3.924, 3.195, 18.362], [5.707, 1.574, 23.28], [4.059, 6.93, 19.671], [3.986, 4.435, 20.01], [0.451, 0.281, 23.65], [5.732, 0.398, 19.582], [0.402, 1.618, 19.682], [2.175, 5.855, 19.592], [0.359, 9.125, 16.112], [4.61, 10.479, 15.02], [0.539, 9.652, 19.911], [7.456, 5.531, 23.667], [9.208, 6.828, 23.289], [3.956, 2.72, 23.709], [3.959, 4.165, 22.184], [2.206, 0.326, 21.697], [4.111, 3.611, 16.369], [3.959, 5.53, 23.659], [9.09, 4.446, 18.1], [3.465, 10.107, 12.594], [6.203, 0.623, 16.195], [5.863, 4.487, 18.106], [5.595, 0.21, 13.031], [9.519, 5.319, 16.013], [5.787, 7.089, 17.726], [2.514, 9.856, 14.788], [2.086, 3.259, 15.569], [7.349, 4.25, 15.327], [5.467, 5.465, 16.104], [2.19, 7.795, 14.238], [7.851, 9.688, 15.836], [3.752, 7.088, 16.232], [0.067, 3.31, 16.33], [8.81, 8.336, 14.198], [2.146, 7.244, 18.112], [1.457, 1.191, 15.185], [9.142, 9.536, 18.128], [6.849, 1.834, 14.259], [9.978, 0.572, 15.897]]}, "structure_after_r2SCAN": {"cell_angstrom": [10.5, 10.5, 29.0], "elements": "O O Si O O O O Si O O O Si O O O Si O Si Si O O O O O O O Si O Si Si O O O Si O O Si O Si O Si O O O O Si O O Si O Si O O O O Si O O Si O O Si Si O O Si Si O Si Si O O O Hf O Hf O Hf Hf Hf Hf Hf O O O O O Hf O O O O O O O Hf O Hf O Hf O Hf O O Hf O Hf O Hf O O O Hf O O O O Hf O O O O O Hf O Hf Hf O O O Hf O Hf O O O O Hf O Hf O O O O O Gd O Dy Gd O Dy Gd O Dy O O O O Dy O O O O Gd", "tags": "01110110011110011111010011011001010100000110011000001100011110110000110111122212122222121112121122212221112212111122212212121121121111112222212111111111111111111111", "positions_angstrom": [[8.967, 6.445, 8.331], [8.164, 3.715, 12.614], [1.47, 3.072, 11.957], [4.913, 6.858, 9.814], [9.405, 0.626, 8.217], [1.078, 1.54, 12.169], [9.315, 4.979, 10.542], [9.169, 3.607, 6.462], [5.308, 5.463, 5.504], [4.055, 5.23, 11.648], [7.379, 8.981, 12.66], [6.638, 8.257, 11.417], [2.92, 7.598, 11.407], [7.286, 8.563, 8.095], [1.901, 3.538, 7.744], [0.102, 0.236, 12.136], [9.296, 6.052, 13.2], [2.056, 4.34, 9.12], [8.892, 0.051, 9.597], [2.801, 9.679, 9.922], [4.008, 9.13, 7.584], [3.644, 4.677, 9.211], [6.119, 5.39, 7.936], [0.86, 5.498, 9.005], [5.72, 9.462, 10.762], [7.816, 6.815, 15.567], [3.455, 10.267, 8.58], [1.447, 5.461, 15.35], [2.574, 9.2, 11.463], [6.698, 5.622, 6.384], [3.082, 10.198, 5.422], [9.541, 0.597, 10.953], [2.336, 0.606, 7.756], [7.094, 3.258, 13.77], [7.866, 4.524, 6.037], [9.84, 10.377, 13.515], [9.377, 0.523, 6.59], [7.292, 7.122, 6.029], [1.704, 3.716, 6.142], [3.676, 7.601, 5.288], [1.979, 0.696, 6.161], [0.988, 9.428, 11.755], [5.529, 7.327, 12.194], [3.804, 6.419, 7.468], [4.608, 0.813, 9.102], [4.111, 4.391, 12.992], [7.331, 0.478, 9.545], [8.884, 2.026, 6.138], [8.414, 7.812, 9.006], [9.402, 3.874, 8.047], [4.685, 5.792, 8.659], [0.396, 0.261, 6.013], [1.763, 3.418, 10.417], [2.844, 3.316, 12.91], [2.661, 4.949, 5.579], [9.754, 5.168, 8.952], [0.123, 4.007, 5.78], [0.299, 4.027, 12.538], [2.651, 6.498, 14.951], [3.758, 5.399, 14.215], [7.594, 7.452, 10.401], [7.172, 8.71, 6.461], [9.356, 4.78, 12.188], [5.661, 1.488, 11.403], [8.358, 9.813, 6.092], [4.127, 9.036, 5.967], [3.829, 6.07, 5.885], [2.122, 2.226, 5.585], [4.28, 6.784, 11.306], [5.832, 0.538, 10.146], [5.762, 9.239, 5.795], [9.4, 8.978, 9.491], [8.684, 1.404, 17.37], [7.619, 2.984, 18.248], [2.445, 1.963, 17.623], [4.157, 9.314, 21.862], [0.656, 5.433, 23.342], [2.404, 1.478, 22.965], [4.189, 8.158, 17.913], [7.653, 4.07, 21.872], [6.003, 5.771, 19.3], [2.406, 6.73, 22.97], [9.395, 5.481, 21.39], [7.657, 7.878, 23.396], [9.393, 0.23, 21.379], [0.655, 7.876, 23.392], [4.193, 9.492, 19.662], [0.655, 4.067, 21.867], [7.547, 9.641, 19.827], [2.814, 9.712, 17.493], [7.639, 1.643, 19.684], [5.908, 8.2, 21.581], [2.356, 4.391, 17.864], [2.404, 5.48, 21.386], [9.724, 6.792, 17.323], [0.61, 8.304, 17.912], [7.653, 2.625, 23.394], [7.655, 9.316, 21.862], [9.402, 2.954, 21.578], [9.422, 5.726, 19.285], [9.404, 8.2, 21.578], [0.654, 9.315, 21.863], [7.65, 0.183, 23.336], [0.618, 4.316, 19.753], [7.753, 7.995, 17.248], [0.556, 6.832, 19.542], [9.401, 1.48, 22.964], [5.903, 2.954, 21.58], [2.452, 0.391, 19.108], [5.906, 5.482, 21.388], [4.135, 1.512, 19.46], [5.571, 3.832, 13.364], [0.725, 3.133, 18.088], [5.93, 1.82, 17.769], [4.156, 0.18, 23.335], [2.407, 2.951, 21.575], [0.655, 2.624, 23.387], [9.195, 0.298, 19.26], [5.902, 0.231, 21.376], [4.156, 7.875, 23.392], [7.656, 4.366, 19.796], [2.405, 8.201, 21.578], [7.756, 6.861, 19.108], [5.907, 6.729, 22.975], [6.027, 9.5, 17.661], [4.172, 3.07, 18.098], [5.903, 1.476, 22.965], [4.237, 6.815, 19.432], [4.22, 4.328, 19.712], [0.647, 0.183, 23.335], [5.887, 0.301, 19.324], [0.463, 1.461, 19.11], [2.365, 5.792, 19.322], [0.596, 9.166, 16.06], [4.838, 10.358, 15.004], [0.819, 9.543, 19.582], [7.652, 5.434, 23.352], [9.404, 6.731, 22.974], [4.152, 2.623, 23.394], [4.155, 4.067, 21.869], [2.402, 0.228, 21.382], [4.342, 3.526, 16.12], [4.155, 5.433, 23.344], [9.306, 4.211, 17.836], [3.451, 9.923, 12.602], [6.576, 0.557, 16.039], [6.076, 4.381, 17.814], [5.545, 0.054, 12.985], [9.611, 5.169, 15.652], [5.886, 6.944, 17.478], [2.722, 9.646, 15.026], [2.316, 3.114, 15.342], [7.481, 4.036, 15.164], [5.659, 5.397, 15.829], [2.124, 7.721, 14.094], [8.087, 9.447, 15.66], [3.848, 7.111, 15.948], [0.223, 3.031, 16.101], [8.896, 8.247, 14.034], [2.339, 7.237, 17.917], [1.733, 1.038, 14.916], [9.247, 9.238, 18.024], [6.966, 1.664, 14.033], [10.196, 0.624, 15.634]]}, "notes_on_the_results": {"known_limit": "Where our DFT code holds a lanthanide's 4f shell in the core, it uses pslibrary's PAW files with an added f projector. That projector was set by agreement with VASP, so a repeat in VASP isn't wholly independent. "}, "run_times": ["melt and quench of 2 cells with the learned potential PET-MAD, 64 runs (164 atoms): 2,118 to 5,476 s each on 4 vCPUs (AMD EPYC, Intel Xeon).", "r²SCAN relaxation in VASP, 128 runs (164 atoms): 1,031 to 5,583 s each on 16 vCPUs (AMD EPYC, Intel Xeon).", "HSE06 single point in VASP, 4 runs (164 atoms): 1,487 to 2,239 s each on 16 vCPUs (AMD EPYC)."]}